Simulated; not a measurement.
{"material": "Ir(111) on SrO-ended SrTiO₃(001) (cubic perovskite structure)", "family": "metal films on oxides and halides", "design": {"metal": "Ir(111)", "substrate": "SrTiO3(001):SrO"}, "interface": "Ir(111) on SrO-ended SrTiO₃(001) (cubic perovskite structure)", "metal_structure": "fcc", "model": "A clean film on a clean face, at 0 K. It is strained to a common cell with at least six of its atoms to a layer, and never to a smaller one or a multiple of that, even where the two lattices match, so it usually meets the face at many different sites. The work of adhesion is the work to part them, or twice the metal's surface energy if that is less. The contact angle follows from it by the Young–Dupré equation.", "method": "r²SCAN+rVV10 with PAW at 450 eV, in the DFT code. The learned potential PET-MAD searched for the face's reconstruction and the film's placing, and DFT relaxed the lowest that it found, with the ceramic's lower half held and the film's outer layers rigid. There is no dipole correction. Each material's crystal and surface energy, and an insulator's band edges, were calculated once beforehand, and aren't among this design's timed runs.", "check_against_measurements": {"summary": "The work of adhesion was compared with published wetting, mostly read at second hand (Harding 1970, Ogino 1973, Li 1992, Gladkikh 2015, and others). Nearly all is of liquid drops, whose works were divided by 0.78, the median ratio of the liquids' measured tensions to the calculated surface energies. On 46 pairs, changes were 0.73 J/m² off, against 0.84 for predicting none, but changes of substrate alone were no better than predicting none, and Fe, Co and Ni on silica came out about 1 J/m² too low. So the least change is supported only for a change of metal. A single contact angle, fitted to all pairs, does better, at 0.60. Pairs that reacted in the laboratory were left out, though some are allowed here, such as Ti on MgO. The angle was not scored, and the height and the barrier are unchecked. Three pairs that were found later, on Y₂O₃ and BaTiO₃, were missed by 0.4 to 0.6 J/m², and leave those figures nearly as they are. Only 16 of the listed crystals were compared, so the rest are unchecked, as are films of Sb, Bi and compounds.", "properties": {"work of adhesion": {"bar": "missed, with an error in a change of 0.73 J/m² where at most 0.45 was allowed, and 73% of signs right where 80% were needed", "least_change_taken_as_resolved": "0.8 J/m²"}}, "failed": {"a work of adhesion's change between two substrates": "an error in a change of 0.68 J/m², against a bar of 0.45 and 0.60 for predicting no change"}}, "warnings": ["There is no Hubbard U, and no spin unless the metal is a magnet, so electrons that pass to the oxide's cations are poorly described."], "caution": "Some of these results are doubtful; see the notes after them.", "work_of_adhesion_J_per_m2": 0.98, "work_to_part_J_per_m2": 0.98, "work_to_part_before_sides_relax_J_per_m2": 1.45, "work_to_part_by_PET_MAD_J_per_m2": 0.75, "given_back_as_sides_relax_J_per_m2": {"film": 0.15, "ceramic": 0.32}, "contact_angle_degrees": 131, "metal_surface_energy_J_per_m2": 2.91, "ceramic_surface_energy_mean_of_both_faces_J_per_m2": 1.43, "first_layer_above_highest_ceramic_atom_angstrom": 2.34, "first_layer_to_nearest_ceramic_atom": {"Ir–Sr": {"least_angstrom": 3.09, "mean_angstrom": 3.46, "film_atoms": 12, "film_atoms_near_the_least": 6, "near_means_within_angstrom": 0.35}, "Ir–O": {"least_angstrom": 1.97, "mean_angstrom": 3.29, "film_atoms": 12, "film_atoms_near_the_least": 1, "near_means_within_angstrom": 0.35}, "Ir–Ti": {"least_angstrom": 4.64, "mean_angstrom": 5.1, "film_atoms": 12, "film_atoms_near_the_least": 3, "near_means_within_angstrom": 0.35}}, "in_the_top_angstrom_of_a_cell_of_the_bare_face": "1 O and 1 Sr", "area_angstrom2": 75.9, "film_principal_strains": [0.0164, -0.022], "angle_as_laid_between_film_shortest_in_plane_bond_and_face_shortest_repeat_degrees": 14.0, "k_mesh": [5, 2, 1], "electron_barrier_with_HSE06_edges_eV": 1.72, "ceramic_HSE06_gap_on_its_mesh_eV": 3.36, "barrier_range_over_the_middle_atoms_eV": 1.17, "barrier_definition": "The bulk's HSE06 conduction edge, lined up on the electrostatic potential at the slab's middle atoms, less the slab's r²SCAN+rVV10 Fermi level. The range is the span of those atoms' line-ups. That span is between single sites of a thin, relaxed slab, and isn't the mean's error. In 173 test designs the innermost atoms alone moved the mean by at most about 0.25 eV.", "bulk_HSE06_and_r2SCAN_edges_seconds_on_16_CPUs": 19, "structure_relaxed_by_PET_MAD": {"cell_angstrom": [[3.897, 3.897, 0.0], [-11.691, 7.794, 0.0], [0.0, 0.0, 30.396]], "elements": ["Sr", "Sr", "Sr", "Sr", "Sr", "O", "O", "O", "O", "O", "Ti", "Ti", "Ti", "Ti", "Ti", "O", "O", "O", "O", "O", "O", "O", "O", "O", "O", "Sr", "Sr", "Sr", "Sr", "Sr", "O", "O", "O", "O", "O", "Ti", "Ti", "Ti", "Ti", "Ti", "O", "O", "O", "O", "O", "O", "O", "O", "O", "O", "Sr", "Sr", "Sr", "Sr", "Sr", "O", "O", "O", "O", "O", "Ti", "Ti", "Ti", "Ti", "Ti", "O", "O", "O", "O", "O", "O", "O", "O", "O", "O", "Ir", "Ir", "Ir", "Ir", "Ir", "Ir", "Ir", "Ir", "Ir", "Ir", "Ir", "Ir", "Ir", "Ir", "Ir", "Ir", "Ir", "Ir", "Ir", "Ir", "Ir", "Ir", "Ir", "Ir", "Ir", "Ir", "Ir", "Ir", "Ir", "Ir", "Ir", "Ir", "Ir", "Ir", "Ir", "Ir", "Ir", "Ir", "Ir", "Ir", "Ir", "Ir", "Ir", "Ir", "Ir", "Ir", "Ir", "Ir"], "positions_angstrom": [[-7.775, 7.768, 15.191], [-3.937, 3.934, 15.194], [-3.927, 7.814, 15.188], [-11.657, 7.761, 15.2], [-0.012, 3.899, 15.174], [-5.816, 5.826, 15.206], [-1.954, 1.995, 15.66], [-2.027, 5.917, 15.225], [-5.869, 9.774, 15.2], [2.019, 1.871, 15.234], [-5.857, 5.85, 13.364], [-1.955, 1.951, 13.252], [-1.978, 5.869, 13.405], [-5.849, 9.74, 13.364], [-9.726, 9.722, 13.412], [-7.794, 5.848, 13.296], [0.034, 5.844, 13.418], [-3.892, 5.839, 13.238], [-7.802, 9.754, 13.246], [-0.033, 1.958, 13.42], [-5.846, 7.797, 13.296], [-1.942, 3.868, 13.407], [-5.839, 3.894, 13.245], [-9.754, 7.803, 13.242], [1.943, 3.934, 13.431], [-7.789, 7.787, 11.325], [-3.945, 3.942, 11.33], [-3.908, 7.803, 11.325], [0.044, -0.046, 11.329], [-0.003, 3.897, 11.329], [-5.852, 5.851, 11.304], [-1.95, 1.944, 11.395], [-1.894, 5.795, 11.318], [-5.842, 9.738, 11.303], [1.894, 2.005, 11.321], [-5.846, 5.846, 9.406], [-1.949, 1.949, 9.406], [-1.949, 5.846, 9.406], [-5.846, 9.743, 9.406], [1.948, 1.949, 9.406], [-7.794, 5.846, 9.406], [0.0, 5.846, 9.406], [-3.897, 5.846, 9.406], [-7.794, 9.743, 9.406], [0.0, 1.949, 9.406], [-5.846, 7.794, 9.406], [-1.949, 3.897, 9.406], [-5.846, 3.897, 9.406], [-9.743, 7.794, 9.406], [1.948, 3.897, 9.406], [-7.781, 7.809, 7.338], [-3.884, 3.912, 7.338], [-3.884, 7.809, 7.338], [0.014, 0.015, 7.338], [0.014, 3.912, 7.338], [-5.857, 5.836, 7.431], [-1.96, 1.939, 7.431], [-1.96, 5.836, 7.431], [-5.857, 9.734, 7.431], [1.937, 1.939, 7.431], [-5.798, 5.894, 5.595], [-1.901, 1.997, 5.595], [-1.901, 5.894, 5.595], [-5.798, 9.791, 5.595], [1.996, 1.997, 5.595], [-7.84, 5.808, 5.501], [-0.046, 5.808, 5.501], [-3.943, 5.808, 5.501], [-7.84, 9.705, 5.501], [-0.046, 1.911, 5.501], [-5.888, 7.754, 5.5], [-1.991, 3.857, 5.5], [-1.991, 7.754, 5.5], [-9.785, 7.754, 5.5], [1.906, 3.857, 5.5], [-7.197, 13.072, 18.312], [-14.291, 22.14, 18.305], [-9.762, 13.657, 17.632], [-5.222, 15.035, 18.317], [-16.285, 20.232, 18.333], [-13.002, 16.953, 18.294], [-8.407, 18.238, 18.31], [-7.799, 15.652, 18.315], [-15.602, 17.585, 18.317], [-11.005, 18.853, 18.335], [-10.382, 16.256, 18.307], [-13.642, 19.552, 18.317], [-6.712, 14.563, 20.52], [-17.755, 19.747, 20.508], [-9.305, 15.191, 20.5], [-8.662, 12.619, 20.488], [-15.791, 21.71, 20.509], [-12.548, 18.451, 20.509], [-11.893, 15.851, 20.478], [-7.332, 17.162, 20.499], [-15.15, 19.104, 20.503], [-14.494, 16.503, 20.51], [-9.938, 17.793, 20.522], [-13.195, 21.048, 20.513], [-6.257, 16.057, 22.682], [-5.608, 13.459, 22.682], [-8.855, 16.706, 22.682], [-8.206, 14.108, 22.682], [-7.556, 11.51, 22.682], [-12.103, 19.954, 22.682], [-11.453, 17.356, 22.682], [-10.804, 14.758, 22.682], [-14.701, 20.604, 22.682], [-14.051, 18.006, 22.682], [-13.402, 15.408, 22.682], [-16.649, 18.655, 22.682], [-7.123, 13.026, 24.896], [-14.268, 22.119, 24.896], [-9.721, 13.675, 24.896], [-5.174, 14.974, 24.896], [-16.216, 20.17, 24.896], [-12.969, 16.923, 24.896], [-8.422, 18.222, 24.896], [-7.772, 15.624, 24.896], [-15.567, 17.572, 24.896], [-11.02, 18.872, 24.896], [-10.37, 16.273, 24.896], [-13.618, 19.521, 24.896]]}, "structure_relaxed_by_DFT": {"cell_angstrom": [[3.897, 3.897, 0.0], [-11.691, 7.794, 0.0], [0.0, 0.0, 30.396]], "elements": ["Sr", "Sr", "Sr", "Sr", "Sr", "O", "O", "O", "O", "O", "Ti", "Ti", "Ti", "Ti", "Ti", "O", "O", "O", "O", "O", "O", "O", "O", "O", "O", "Sr", "Sr", "Sr", "Sr", "Sr", "O", "O", "O", "O", "O", "Ti", "Ti", "Ti", "Ti", "Ti", "O", "O", "O", "O", "O", "O", "O", "O", "O", "O", "Sr", "Sr", "Sr", "Sr", "Sr", "O", "O", "O", "O", "O", "Ti", "Ti", "Ti", "Ti", "Ti", "O", "O", "O", "O", "O", "O", "O", "O", "O", "O", "Ir", "Ir", "Ir", "Ir", "Ir", "Ir", "Ir", "Ir", "Ir", "Ir", "Ir", "Ir", "Ir", "Ir", "Ir", "Ir", "Ir", "Ir", "Ir", "Ir", "Ir", "Ir", "Ir", "Ir", "Ir", "Ir", "Ir", "Ir", "Ir", "Ir", "Ir", "Ir", "Ir", "Ir", "Ir", "Ir", "Ir", "Ir", "Ir", "Ir", "Ir", "Ir", "Ir", "Ir", "Ir", "Ir", "Ir", "Ir"], "positions_angstrom": [[-7.795, 7.793, 15.137], [-3.917, 3.92, 15.14], [-3.902, 7.797, 15.137], [-11.673, 7.778, 15.146], [-0.011, 3.901, 15.153], [-5.793, 5.797, 15.214], [-1.952, 1.983, 15.856], [-1.998, 5.883, 15.217], [-5.896, 9.797, 15.21], [1.986, 1.898, 15.218], [-5.849, 5.849, 13.358], [-1.951, 1.95, 13.187], [-1.967, 5.864, 13.38], [-5.847, 9.744, 13.358], [-9.729, 9.728, 13.383], [-7.795, 5.845, 13.306], [0.043, 5.841, 13.411], [-3.889, 5.839, 13.238], [-7.808, 9.755, 13.242], [-0.049, 1.956, 13.41], [-5.849, 7.795, 13.306], [-1.945, 3.853, 13.402], [-5.837, 3.887, 13.243], [-9.753, 7.806, 13.237], [1.939, 3.945, 13.419], [-7.784, 7.784, 11.308], [-3.952, 3.952, 11.306], [-3.909, 7.806, 11.308], [0.053, -0.053, 11.306], [-0.002, 3.897, 11.295], [-5.852, 5.85, 11.315], [-1.95, 1.944, 11.369], [-1.889, 5.787, 11.328], [-5.842, 9.737, 11.314], [1.886, 2.011, 11.329], [-5.846, 5.846, 9.406], [-1.949, 1.949, 9.406], [-1.949, 5.846, 9.406], [-5.846, 9.743, 9.406], [1.948, 1.949, 9.406], [-7.794, 5.846, 9.406], [0.0, 5.846, 9.406], [-3.897, 5.846, 9.406], [-7.794, 9.743, 9.406], [0.0, 1.949, 9.406], [-5.846, 7.794, 9.406], [-1.949, 3.897, 9.406], [-5.846, 3.897, 9.406], [-9.743, 7.794, 9.406], [1.948, 3.897, 9.406], [-7.781, 7.809, 7.338], [-3.884, 3.912, 7.338], [-3.884, 7.809, 7.338], [0.014, 0.015, 7.338], [0.014, 3.912, 7.338], [-5.857, 5.836, 7.431], [-1.96, 1.939, 7.431], [-1.96, 5.836, 7.431], [-5.857, 9.734, 7.431], [1.937, 1.939, 7.431], [-5.798, 5.894, 5.595], [-1.901, 1.997, 5.595], [-1.901, 5.894, 5.595], [-5.798, 9.791, 5.595], [1.996, 1.997, 5.595], [-7.84, 5.808, 5.501], [-0.046, 5.808, 5.501], [-3.943, 5.808, 5.501], [-7.84, 9.705, 5.501], [-0.046, 1.911, 5.501], [-5.888, 7.754, 5.5], [-1.991, 3.857, 5.5], [-1.991, 7.754, 5.5], [-9.785, 7.754, 5.5], [1.906, 3.857, 5.5], [-7.128, 13.058, 18.229], [-14.281, 22.124, 18.214], [-9.733, 13.683, 17.824], [-5.214, 14.974, 18.233], [-16.252, 20.205, 18.25], [-13.005, 16.952, 18.199], [-8.448, 18.235, 18.229], [-7.794, 15.635, 18.242], [-15.592, 17.588, 18.24], [-11.024, 18.871, 18.256], [-10.39, 16.296, 18.227], [-13.64, 19.539, 18.238], [-6.707, 14.55, 20.424], [-17.752, 19.731, 20.411], [-9.309, 15.169, 20.391], [-8.659, 12.607, 20.374], [-15.785, 21.699, 20.414], [-12.546, 18.436, 20.414], [-11.892, 15.839, 20.378], [-7.328, 17.15, 20.392], [-15.143, 19.089, 20.412], [-14.491, 16.491, 20.416], [-9.938, 17.779, 20.431], [-13.194, 21.036, 20.42], [-6.252, 16.047, 22.589], [-5.603, 13.449, 22.589], [-8.85, 16.696, 22.589], [-8.201, 14.098, 22.589], [-7.551, 11.5, 22.589], [-12.098, 19.944, 22.589], [-11.448, 17.346, 22.589], [-10.799, 14.748, 22.589], [-14.696, 20.594, 22.589], [-14.046, 17.996, 22.589], [-13.397, 15.397, 22.589], [-16.644, 18.645, 22.589], [-7.118, 13.016, 24.802], [-14.263, 22.109, 24.802], [-9.716, 13.665, 24.802], [-5.17, 14.964, 24.802], [-16.211, 20.16, 24.802], [-12.964, 16.913, 24.802], [-8.417, 18.212, 24.802], [-7.768, 15.614, 24.802], [-15.562, 17.562, 24.802], [-11.015, 18.861, 24.802], [-10.366, 16.263, 24.802], [-13.613, 19.511, 24.802]]}, "notes_on_the_results": {"warnings": ["This interface has reacted: the film has pulled 1 O out of place, breaking each one's shortest bond to the ceramic. So these works are not those of an intact interface.", "The ceramic's top, from which the height is taken, is at its highest O, and 0.61 Å above the bare face's. Of the atoms in its outer 1 Å, 1 of 5 O has risen by 0.62 Å and 4 of 5 Sr have risen by 0.10 to 0.12 Å. The rest have kept their heights within 0.1 Å."]}, "run_times": ["search of a film's placings with PET-MAD (123 atoms): 119 s on 16 vCPUs (AMD EPYC).", "r²SCAN+rVV10 relaxation of a slab, 5 runs (48 to 123 atoms): 65 to 1,190 s each on 16 vCPUs (AMD EPYC).", "r²SCAN+rVV10 levels of a slab (123 atoms): 127 s on 16 vCPUs (AMD EPYC)."]}